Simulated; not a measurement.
{"material": "Hf0.5Zr0.5O2 with Mg on 3.12% of the cation sites and compensating vacancies on 1.56% of the O sites, as a (111) film at -2% biaxial strain", "wanted": "its permittivity, stiffness and piezoelectric constants", "series": ["Hf0.5Zr0.5O2 with 1 X on cation sites and 1 anion vacancy, in a cell of 32 formula units, as a (111) film at -2% strain: the element X changes", "Hf0.5Zr0.5O2 with 1 Mg on cation sites and 1 anion vacancy, in a cell of 32 formula units, as a (111) film: the strain changes", "Fluorite oxides with 1 Mg on cation sites and 1 anion vacancy, in a cell of 32 formula units, as a (111) film at -2% strain: the host changes", "Hf0.5Zr0.5O2 with n Mg on cation sites and n anion vacancies, in a cell of 32 formula units, as a (111) film at -2% strain: the number n changes"], "method": "Plane-wave PAW DFT in our DFT code, at 0 K, in a neutral periodic cell of 32 formula units, Zr16Hf15MgO63, with a smooth cutoff centred at 570 eV (510 in HSE06). Structures were searched with the learned potential PET-MAD, and relaxed on the forces of r²SCAN+rVV10. The cations are in one fixed quasi-random arrangement. Vacancies and guest anions are on the lowest sites that a search of each stress-free phase found. The search for the tetragonal phase leans against forms in which Hf and Zr lose their eighth bond, so such a form can lie lower. The film is a bulk cell with no surfaces, whose plane is held at this strain from the same composition's stress-free polar phase (positive is tensile). It can stretch and shear out of that plane. The other phases are clamped to that plane, each in the lowest of the orientations that fit it best. One that wasn't found may last in an orientation that fits less well. Values in r²SCAN, PBEsol and LDA are each relaxed again in that functional, on its own lattice. Gaps are between the last filled and the first empty level on four k-points that include Γ, after a search for lower electronic states, and HSE06's are on the r²SCAN+rVV10 structures. Optical permittivities and Born charges are by perturbation theory, on k-points that our DFT code refines. The ions' harmonic response, the stiffness and the Berry phases are by finite differences on the k-point (¼, ¼, ¼).", "definitions": "Permittivities are relative and at fixed strain, stiffnesses are at fixed field, and piezoelectric constants are the proper ones. All are those of one domain, with no part from moving walls, hopping defects or a change of phase. Axes 1, 2 and 3 are x, y and z, which lie along or near each cell's a, b and c. In the polar phase a is the long axis, and c points along the polarisation as counted from the fluorite structure. The tetragonal phase has a cell like the fluorite's, and its fourfold axis is that of its largest shift, which is usually a. d33f is along the normal of the film, with the plane across it clamped. A mean is a third of the trace. Stiffnesses are the slopes of the stress in the strained state, and C13 is that of σ3. The effective polar frequency is that at which one vibration with all the Born charges' strength would give the ions' part of the permittivity. The shifts are means along axis 3, for a field or a strain along it, and linearity is tested only there. Coordinations are Hoppe's effective ones.", "known_errors": ["Mean errors of r²SCAN+rVV10 against measurements at room temperature, with marks that were set beforehand: monoclinic and polar fluorites' static permittivity, 17% on 4 values (mark 25%); bulk yttria-stabilised zirconia's static permittivity, 21% on 4 values (mark 20%) and 44% on 1 change with doping, which misses; doped tetragonal and cubic films' static permittivity, 41% on 6 values (mark 25%), which misses; yttria-stabilised zirconia's optical permittivity, 9% on 1 value (mark 10%).", "For HfO2 and its alloys alone, the sizes were off by these amounts: static permittivity −31 to +145% (8 values).", "For ZrO2 and its alloys alone, the sizes were off by these amounts: static permittivity −11 to +27% (6 values); optical permittivity +9% (1 value).", "Laboratories differ by up to about half on these permittivities. Stiffnesses, piezoelectric constants, strained films and uncompensated vacancies weren't checked against measurements.", "Against denser k-meshes, in one or two doped cells, the semilocal permittivities, stiffnesses and e33 moved by 0.2% at most, and the shears' e by under 2%, but the one k-point splits tetragonal HfO2's two equal principal values by up to 6%.", "In 16 polar cells VASP, along our DFT code's patterns of shifts, differed on average by 2.9% in the ions' part of ε33, 3.7% in e33 and 0.6% in C33.", "In 3 doped hafnias, the standard deviation between two or three quasi-random arrangements was 0 to 2% in the monoclinic phase's mean static permittivity, 1 to 5% in the polar one's, 18 to 39% in the tetragonal one's and 7 to 43% in e33.", "In 5 doped zirconias, the standard deviation between two or three quasi-random arrangements was 0 to 1% in the monoclinic phase's mean static permittivity, 1 to 10% in the polar one's, 2 to 7% in the tetragonal one's and 3 to 32% in e33."], "doubts": ["Some of these results are doubtful; see the notes after them."], "phases": {"polar orthorhombic (Pca2₁)": {"mean_static_permittivity": {"r²SCAN+rVV10": 22.0, "r²SCAN": 22.6, "PBEsol": 23.2, "LDA": 22.1}, "static_permittivity_normal_to_the_film": {"r²SCAN+rVV10": 23.4, "r²SCAN": 24.2, "PBEsol": 24.8, "LDA": 23.3}, "static_permittivity_11_22_33": {"r²SCAN+rVV10": [18.9, 22.8, 24.3], "r²SCAN": [19.3, 23.6, 24.8], "PBEsol": [20.0, 24.5, 25.1], "LDA": [19.0, 23.2, 24.0]}, "mean_optical_permittivity": {"r²SCAN+rVV10": 4.83, "r²SCAN": 4.81, "PBEsol": 5.26, "LDA": 5.26}, "e33_C_per_m2": {"r²SCAN+rVV10": -1.8, "r²SCAN": -1.58, "PBEsol": -1.71, "LDA": -2.0}, "e31_C_per_m2": {"r²SCAN+rVV10": -1.08, "r²SCAN": -1.26, "PBEsol": -1.02, "LDA": -0.79}, "e32_C_per_m2": {"r²SCAN+rVV10": -1.68, "r²SCAN": -1.65, "PBEsol": -1.6, "LDA": -1.61}, "e15_C_per_m2": {"r²SCAN+rVV10": -0.16, "r²SCAN": -0.2, "PBEsol": -0.16, "LDA": -0.1}, "e24_C_per_m2": {"r²SCAN+rVV10": 0.71, "r²SCAN": 0.72, "PBEsol": 0.75, "LDA": 0.77}, "d33f_pm_per_V": {"r²SCAN+rVV10": -3.2, "r²SCAN": -3.55, "PBEsol": -3.19, "LDA": -2.82}, "C11_C22_C33_GPa": {"r²SCAN+rVV10": [421, 407, 394], "r²SCAN": [403, 407, 400], "PBEsol": [403, 391, 379], "LDA": [434, 410, 388]}, "C23_C13_C12_GPa": {"r²SCAN+rVV10": [138, 136, 174], "r²SCAN": [138, 129, 163], "PBEsol": [136, 135, 169], "LDA": [144, 151, 188]}, "C44_C55_C66_GPa": {"r²SCAN+rVV10": [89, 93, 129], "r²SCAN": [87, 87, 124], "PBEsol": [83, 87, 122], "LDA": [87, 95, 130]}, "gap_eV": {"r²SCAN+rVV10": 4.13, "r²SCAN": 4.2, "PBEsol": 3.7, "LDA": 3.67, "HSE06": 5.29}, "lattice_constants_A": {"r²SCAN+rVV10": [5.196, 5.013, 5.042], "r²SCAN": [5.211, 5.024, 5.057], "PBEsol": [5.189, 5.008, 5.036], "LDA": [5.144, 4.971, 4.994]}, "what_explains_them_in_r²SCAN+rVV10": {"angles_deg": [88.4, 88.6, 88.5], "volume_per_cation_site_A3": 32.8, "density_g_per_cm3": 8.179, "by_element": {"Mg": {"coordination": 5.5, "bond_A": 2.081, "bader_charge_e": 1.77, "mean_born_charge_e": 2.25, "shift_against_O_pm_per_MV_per_cm": 1.1, "shift_against_O_pm_per_percent_of_strain": -1.94}, "Hf": {"coordination": 6.7, "bond_A": 2.115, "bader_charge_e": 2.72, "mean_born_charge_e": 5.21, "shift_against_O_pm_per_MV_per_cm": 0.77, "shift_against_O_pm_per_percent_of_strain": -1.21}, "Zr": {"coordination": 6.7, "bond_A": 2.13, "bader_charge_e": 2.68, "mean_born_charge_e": 5.3, "shift_against_O_pm_per_MV_per_cm": 0.83, "shift_against_O_pm_per_percent_of_strain": -1.25}, "O": {"coordination": 3.4, "bond_A": 2.121, "bader_charge_e": -1.36, "mean_born_charge_e": -2.62}}, "mean_stress_in_the_plane_GPa": -7.8, "anions'_mean_polar_shift_A": 0.283, "vacancies'_and_guest_anions'_sites": [{"what": "anion vacancy", "bonded_sites": ["Hf", "Mg", "Zr"], "nearest_dopant_A": 2.1}], "effective_polar_frequency_per_cm": 317, "ions'_part_of_the_permittivity_33": {"linear": 19.5, "between fields of ±1 MV/cm": 19.5}, "with_the_ions_clamped": {"e33_C_per_m2": 0.6, "C33_GPa": 454}, "ions'_part_of_e33_C_per_m2": {"linear": -2.4, "between strains of ±0.5%": -2.4}}}, "tetragonal (P4₂/nmc)": {"orientation": "It has its fourfold axis at about 55° to the film's normal.", "mean_static_permittivity": {"r²SCAN+rVV10": 30.8, "r²SCAN": 32.8, "PBEsol": 32.1, "LDA": 32.6}, "static_permittivity_normal_to_the_film": {"r²SCAN+rVV10": 32.1, "r²SCAN": 32.5, "PBEsol": 32.1, "LDA": 37.2}, "static_permittivity's_principal_values": {"r²SCAN+rVV10": [18.2, 36.1, 38.0], "r²SCAN": [18.1, 36.8, 43.3], "PBEsol": [19.3, 37.0, 40.0], "LDA": [19.4, 34.7, 43.8]}, "mean_optical_permittivity": {"r²SCAN+rVV10": 4.81, "r²SCAN": 4.77, "PBEsol": 5.22, "LDA": 5.26}, "gap_eV": {"r²SCAN+rVV10": 4.52, "r²SCAN": 4.54, "PBEsol": 4.04, "LDA": 4.06, "HSE06": 5.66}, "lattice_constants_A": {"r²SCAN+rVV10": [5.202, 5.066, 5.071], "r²SCAN": [5.236, 5.083, 5.088], "PBEsol": [5.197, 5.064, 5.068], "LDA": [5.128, 5.018, 5.023]}, "share_of_Hf_and_Zr_with_eight_bonds_of_those_that_vacancies_allow": {"r²SCAN+rVV10": 0.48, "r²SCAN": 0.48, "PBEsol": 0.48, "LDA": 0.59}, "what_explains_them_in_r²SCAN+rVV10": {"angles_deg": [87.5, 88.2, 87.9], "volume_per_cation_site_A3": 33.34, "density_g_per_cm3": 8.046, "by_element": {"Mg": {"coordination": 4.9, "bond_A": 2.062, "bader_charge_e": 1.77, "mean_born_charge_e": 2.26, "shift_against_O_pm_per_MV_per_cm": 1.67}, "Hf": {"coordination": 6.5, "bond_A": 2.124, "bader_charge_e": 2.73, "mean_born_charge_e": 5.19, "shift_against_O_pm_per_MV_per_cm": 1.18}, "Zr": {"coordination": 6.6, "bond_A": 2.144, "bader_charge_e": 2.69, "mean_born_charge_e": 5.32, "shift_against_O_pm_per_MV_per_cm": 1.37}, "O": {"coordination": 3.3, "bond_A": 2.134, "bader_charge_e": -1.36, "mean_born_charge_e": -2.62}}, "mean_stress_in_the_plane_GPa": -1.7, "anions'_mean_tetragonal_shift_along_a_b_c_A": [0.28, 0.01, 0.0], "vacancies'_and_guest_anions'_sites": [{"what": "anion vacancy", "bonded_sites": ["Hf", "Hf", "Mg", "Zr"], "nearest_dopant_A": 2.1}], "effective_polar_frequency_per_cm": 254, "ions'_part_of_the_permittivity_33": {"linear": 31.2, "between fields of ±1 MV/cm": 31.5}}}, "monoclinic (P2₁/c)": {"orientation": "It has its long axis (when stress-free) at about 55° to the film's normal, its twofold axis at about 55° to the film's normal and the normal within its acute angle.", "mean_static_permittivity": {"r²SCAN+rVV10": 22.5, "r²SCAN": 21.7, "PBEsol": 22.3}, "static_permittivity_normal_to_the_film": {"r²SCAN+rVV10": 21.3, "r²SCAN": 20.8, "PBEsol": 21.5}, "static_permittivity's_principal_values": {"r²SCAN+rVV10": [16.4, 21.2, 29.8], "r²SCAN": [16.0, 21.2, 28.0], "PBEsol": [16.9, 21.6, 28.5]}, "mean_optical_permittivity": {"r²SCAN+rVV10": 4.67, "r²SCAN": 4.64, "PBEsol": 5.06}, "gap_eV": {"r²SCAN+rVV10": 4.37, "r²SCAN": 4.43, "PBEsol": 3.95, "HSE06": 5.52}, "lattice_constants_A": {"r²SCAN+rVV10": [5.042, 5.147, 5.332], "r²SCAN": [5.055, 5.166, 5.361], "PBEsol": [5.038, 5.148, 5.336]}, "no_value": {"LDA": "It relaxed to a structure nearer to the tetragonal phase. It ended 0.15 Å rms from the pure tetragonal phase, with 0 atoms over 0.7 Å from its sites, and 12% of the way to the antipolar phase."}, "what_explains_them_in_r²SCAN+rVV10": {"angles_deg": [83.9, 87.1, 88.7], "volume_per_cation_site_A3": 34.35, "density_g_per_cm3": 7.808, "by_element": {"Mg": {"coordination": 5.4, "bond_A": 2.092, "bader_charge_e": 1.77, "mean_born_charge_e": 2.25, "shift_against_O_pm_per_MV_per_cm": 0.63}, "Hf": {"coordination": 6.4, "bond_A": 2.11, "bader_charge_e": 2.72, "mean_born_charge_e": 5.17, "shift_against_O_pm_per_MV_per_cm": 0.46}, "Zr": {"coordination": 6.3, "bond_A": 2.125, "bader_charge_e": 2.69, "mean_born_charge_e": 5.26, "shift_against_O_pm_per_MV_per_cm": 0.5}, "O": {"coordination": 3.3, "bond_A": 2.12, "bader_charge_e": -1.36, "mean_born_charge_e": -2.6}}, "mean_stress_in_the_plane_GPa": -2.1, "vacancies'_and_guest_anions'_sites": [{"what": "anion vacancy", "bonded_sites": ["Hf", "Mg", "Zr"], "nearest_dopant_A": 2.1}], "effective_polar_frequency_per_cm": 304, "ions'_part_of_the_permittivity_33": {"linear": 12.0, "between fields of ±1 MV/cm": 12.1}}}}, "changes": {"from": "Hf0.5Zr0.5O2 with Mg on 3.12% of the cation sites and compensating vacancies on 1.56% of the O sites, as a (111) film at 0% biaxial strain", "the polar phase's static permittivity normal to the film": {"r²SCAN+rVV10": 0.2, "r²SCAN": 0.3, "PBEsol": 0.3, "LDA": 0.1, "methods_agree_on_the_sign": "too close to tell"}, "the polar phase's e33, in C/m²": {"r²SCAN+rVV10": -0.44, "r²SCAN": -0.35, "PBEsol": -0.42, "LDA": -0.54, "methods_agree_on_the_sign": "yes"}, "the polar phase's d33 with its plane clamped, in pm/V": {"r²SCAN+rVV10": -1.38, "r²SCAN": -1.37, "PBEsol": -1.44, "LDA": -1.51, "methods_agree_on_the_sign": "yes"}, "the tetragonal phase's static permittivity normal to the film, with its fourfold axis at about 55° to the film's normal": {"r²SCAN+rVV10": -29.2, "r²SCAN": -44.7, "PBEsol": -32.3, "LDA": -7.7, "methods_agree_on_the_sign": "yes"}, "the monoclinic phase's static permittivity normal to the film, with its long axis (when stress-free) at about 55° to the film's normal, its twofold axis at about 55° to the film's normal and the normal within its acute angle": {"r²SCAN+rVV10": -1.3, "r²SCAN": -1.2, "PBEsol": -0.8, "methods_agree_on_the_sign": "yes", "note": "In at least one method the other case's monoclinic cell is far from its pure phase."}}, "r²SCAN+rVV10_structure_of_the_polar_phase": {"cell_A": [[10.389, 0.15, 0.136], [0.116, 10.024, 0.136], [0.116, 0.15, 10.082]], "fractional_positions": {"Mg": "0.9706 0.9689 0.9842", "Hf": "0.9835 0.9925 0.5021; 0.0151 0.7616 0.2509; 0.9835 0.4959 0.5032; 0.0145 0.2541 0.7497; 0.7333 0.7612 0.4996; 0.7318 0.2591 0.5006; 0.5164 0.7591 0.7508; 0.5164 0.7611 0.2530; 0.4901 0.4964 0.9975; 0.4850 0.4944 0.4981; 0.5191 0.2591 0.7498; 0.2613 0.9873 0.2511; 0.2293 0.7632 0.0029; 0.2325 0.7610 0.5008; 0.2517 0.2646 0.9890", "Zr": "0.0146 0.7590 0.7533; 0.9881 0.4884 0.9993; 0.0127 0.2648 0.2687; 0.7665 0.9893 0.7492; 0.7715 0.9897 0.2441; 0.7339 0.7586 0.0026; 0.7658 0.4886 0.7518; 0.7649 0.4923 0.2486; 0.7384 0.2524 0.0025; 0.4822 0.9916 0.0008; 0.4834 0.9917 0.5006; 0.5174 0.2578 0.2517; 0.2597 0.9873 0.7551; 0.2646 0.4948 0.7460; 0.2658 0.4938 0.2451; 0.2366 0.2600 0.4997", "O": "0.8641 0.8477 0.8715; 0.8814 0.8512 0.6216; 0.8701 0.8565 0.3758; 0.8757 0.8398 0.1261; 0.9361 0.5825 0.8159; 0.8152 0.5897 0.5690; 0.9340 0.5885 0.3183; 0.8151 0.5810 0.0630; 0.8726 0.3484 0.8768; 0.8813 0.3522 0.6250; 0.8672 0.3580 0.3806; 0.8896 0.3486 0.1278; 0.9331 0.0833 0.8026; 0.8128 0.0868 0.5628; 0.9377 0.0884 0.3179; 0.8365 0.0904 0.0694; 0.6140 0.8938 0.8746; 0.6313 0.8935 0.6246; 0.6179 0.8947 0.3738; 0.6301 0.8967 0.1252; 0.6824 0.6585 0.8196; 0.5643 0.6615 0.5662; 0.6848 0.6618 0.3195; 0.5645 0.6603 0.0729; 0.6193 0.3924 0.8740; 0.6322 0.3953 0.6241; 0.6172 0.3947 0.3742; 0.6367 0.3928 0.1237; 0.6827 0.1589 0.8205; 0.5640 0.1605 0.5691; 0.6877 0.1618 0.3181; 0.5671 0.1566 0.0697; 0.3675 0.8535 0.8773; 0.3796 0.8522 0.6265; 0.3684 0.8538 0.3767; 0.3797 0.8531 0.1263; 0.4352 0.5889 0.8146; 0.3160 0.5892 0.5648; 0.4338 0.5882 0.3141; 0.3155 0.5864 0.0628; 0.3750 0.3594 0.8701; 0.3844 0.3539 0.6219; 0.3679 0.3569 0.3716; 0.3894 0.3554 0.1188; 0.4265 0.0947 0.8226; 0.3136 0.0890 0.5734; 0.4311 0.0877 0.3172; 0.3037 0.0898 0.0712; 0.1156 0.8896 0.8766; 0.1306 0.8957 0.6256; 0.1169 0.8947 0.3770; 0.1294 0.8963 0.1279; 0.1845 0.6601 0.8228; 0.0673 0.6596 0.5696; 0.1865 0.6630 0.3195; 0.0696 0.6505 0.0767; 0.1229 0.3923 0.8736; 0.1323 0.3934 0.6247; 0.1176 0.4004 0.3748; 0.1345 0.3638 0.1221; 0.1761 0.1562 0.8351; 0.0640 0.1628 0.5646; 0.1827 0.1601 0.3179"}}, "notes_on_the_results": {"doubts": ["In every method the tetragonal cell has distorted with the cell's own period, and only 48 to 59% of the Hf and Zr that could have eight bonds keep them. That can halve its permittivity.", "In every method the monoclinic cell lies 36 to 43% of the way from the pure phase to the tetragonal phase, so its permittivity can be far from an undistorted one's."]}, "run_times": ["one phase's search with PET-MAD, and its r²SCAN+rVV10 relaxations in our DFT code, 6 runs (95 atoms): 523 to 2,620 s each on 4 vCPUs (AMD EPYC).", "one phase's r²SCAN+rVV10 relaxations in our DFT code as a clamped film, with starts and steps from PET-MAD, 3 runs (95 atoms): 170 to 694 s each on 4 vCPUs (AMD EPYC).", "r²SCAN+rVV10 relaxations and responses to fields and strains, for 3 phases, in our DFT code (95 atoms): 5,886 s on 16 vCPUs (Intel Xeon).", "the phases relaxed again in r²SCAN, in our DFT code, with steps from PET-MAD (95 atoms): 331 s on 8 vCPUs (Intel Xeon).", "r²SCAN relaxations and responses to fields and strains, for 3 phases, in our DFT code (95 atoms): 3,036 s on 16 vCPUs (Intel Xeon).", "the phases relaxed again in PBEsol, in our DFT code, with steps from PET-MAD (95 atoms): 191 s on 8 vCPUs (AMD EPYC).", "PBEsol relaxations and responses to fields and strains, for 3 phases, in our DFT code (95 atoms): 1,560 s on 16 vCPUs (Intel Xeon 6975P-C).", "the phases relaxed again in LDA, in our DFT code, with steps from PET-MAD (95 atoms): 254 s on 8 vCPUs (AMD EPYC).", "LDA relaxations and responses to fields and strains, for 2 phases, in our DFT code (95 atoms): 706 s on 16 vCPUs (AMD EPYC).", "HSE06 single points in our DFT code, with a search for lower electronic states (95 atoms): 620 s on 16 vCPUs (AMD EPYC)."]}